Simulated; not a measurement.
{"formula": "LaCoC2", "space_group": "P4_1", "property": "optical response and colour of a metal", "method": {"name": "r²SCAN", "program": "dft", "known_error": "In our tests on 21 metals, its reflectance near 633 nm missed the measured one by 4 percentage points in the median, but by 19 to 28 in copper, TiN and AuAl₂, and in an earlier test by 38 in VN."}, "notes": ["The spectrum is that of independent particles, without local fields or spin–orbit coupling. The free electrons' damping isn't calculated, but taken as 0.1 eV. The transitions between bands are smeared by 0.1 eV, and their lifetimes, which would smooth peaks and dips, are left out.", "A reflectance is a flat surface's at normal incidence, and the colour is that of its mirror reflection in daylight. They and ε are means over polarisations. The film is free-standing and has that mean ε, and the sunlight is AM1.5G. The sphere is far smaller than the wavelength, and a value for a range is a mean over photon energy.", "r²SCAN misplaces the f levels of La, so the transitions from or to them are unreliable."], "caution": "Some of these results are doubtful; see the notes after them.", "structure": {"cell": {"a": 3.863, "c": 14.467}, "sites": [["La", "4a", 0.1459, 0.1469, 0], ["Co", "4a", 0.3495, 0.641, 0.1533], ["C", "4a", 0.1519, 0.354, 0.6141], ["C", "4a", 0.3429, 0.6394, 0.2881]], "relaxed_in": "r²SCAN", "starting_structure": "a calculated one from the Alexandria database"}, "values": {"unscreened_plasma_energy_of_free_electrons_eV": null, "polarisation_of_plasmon_and_onset": "none, as they are those of the mean ε", "lowest_plasmon_eV": null, "interband_onset_eV": null, "reflectance_percent": {"450 nm": 43, "550 nm": 43, "633 nm": 50, "650 nm": 50}, "permittivity_at_633_nm": {"ε1": 7.9, "ε2": 21}, "interband_ε2": {"0.5 eV": 9.1, "0.75 eV": 13, "1 eV": 17, "1.25 eV": 15, "1.5 eV": 18, "2 eV": 20, "3 eV": 11, "5 eV": 5.6}, "colour_CIELAB": {"L*": 73, "a*": 3, "b*": 3, "C*": 4}, "sunlight_absorbed_by_an_opaque_piece_percent": 54, "daylight_through_a_10_nm_film_percent": 27, "width_of_hyperbolic_range_eV": 0.0, "absorption_of_a_small_sphere_in_water_um2_per_um3": {"400 to 700 nm": 15, "700 to 1350 nm": 3.6}, "mean_interband_ε2_from_800_to_2500_nm": 15}, "ground_state": {"method": "r²SCAN", "program": "dft", "energy_above_hull_meV_per_atom": 0, "magnetic_order": "none"}, "notes_on_the_results": {"notes": ["In this method it is a semimetal, whose few free carriers depend on how the Fermi level is smeared. Their plasma energy comes out about 0.5 eV (0.5 across c and 0.3 along c), which is too rough to count as a value, and the plasmon gets none either.", "Up to 8 eV, the mean ε₂ of the transitions between bands has local peaks of 21 at 1.9 eV and 7.2 at 6.8 eV. It is already over 1 at 0.3 eV, the lowest energy that is looked at, so no onset is given.", "At 633 nm, depending on the polarisation, it reflects 48% across c and 54% along c, a contrast of 6 points.", "The absorption of a small sphere of it in water has no strong, clear peak between 0.5 and 5 eV, but rises to 47 μm² per μm³ by 5 eV. The sphere's plasmon needs ε₁ near −3.5 and a small ε₂.", "From 3.55 eV to 4.45 eV, ε₁ is negative for one polarisation and positive for another, and that is the widest of several such stretches. But to count as hyperbolic it has to be larger in size than ε₂ in both, and no such range is 0.05 eV wide. Within that stretch it comes nearest at 4.12 eV, where ε is 2.3 + 6.9i across c and −2.0 + 7.8i along c.", "The remaining notes are on the crystal's structure and ground state.", "The ground state's bands, in r²SCAN, touch or overlap only slightly, and that functional can close a real gap."]}, "run_times": {"this_property": ["r²SCAN single point with independent-particle optics (16 atoms, 256 k-points, 128-point k-mesh for the optics, 208 bands, k·p interpolation between the k-points): 3.0 min on 4 vCPUs (AMD EPYC)."]}}